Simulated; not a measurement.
{"formula": "CaIn2S4", "space_group": "Imma", "property": "band gap under pressure", "method": {"name": "r²SCAN, from cells of slightly less and more volume with the shape and atoms relaxed, at 0 K", "program": "dft", "known_error": "In our tests of r²SCAN on nine mostly stiff crystals without moments, the gap's dE/d ln V was on average 1.0 eV from the measured one and its dE/dP 7 meV per GPa, though a soft crystal's error per GPa can be many times that."}, "values": {"gap_slope_with_pressure_meV_per_GPa": 57.3, "gap_slope_with_log_volume_eV": -3.87, "least_direct_gap_slope_with_log_volume_eV": -3.87, "hydrostatic_bulk_modulus_GPa": 67.5}, "structure": {"cell": {"a": 7.75, "b": 7.957, "c": 10.994}, "sites": [["Ca", "4c", 0.25, 0.25, 0.25], ["In", "4a", 0, 0, 0], ["In", "4e", 0, 0.25, 0.6381], ["S", "8h", 0, 0.0064, 0.2368], ["S", "8i", 0.2342, 0.25, 0.997]], "relaxed_in": "r²SCAN", "starting_structure": "a calculated one from the Materials Project"}, "ground_state": {"method": "r²SCAN", "program": "dft", "energy_above_hull_meV_per_atom": 45, "band_gap_eV": 0.88, "magnetic_order": "none"}, "notes_on_the_results": {"notes": ["With 2% less and more volume (steps of 0.02 in ln V), and the shape and atoms relaxed, the pressure changes by +1.41 and −1.29 GPa, which is a bulk modulus of 67.5 GPa. Each 1% of volume changes a by 0.37%, b by 0.30% and c by 0.32%.", "The r²SCAN gap changes by +77 meV when squeezed and by −78 meV when stretched, so dE/d ln V is −3.87 eV and dE/dP is 57.3 meV per GPa.", "The gap stays direct, so the least direct gap has nearly the same slope.", "The remaining notes are on the crystal's structure and ground state.", "At its size, the gap in r²SCAN is typically 20 to 40% too narrow, by our tests, and can be under half the real one."]}, "run_times": {"this_property": ["r²SCAN relaxation in a fixed cell, 6 runs (14 atoms, 5×5×5 k-mesh): from 7 s (1 step) to 22 s (4 steps) on 16 vCPUs (Intel Xeon), summing to 92 s.", "r²SCAN single point with band energies (14 atoms, 4×4×4 k-mesh, bands at 18 k-points): 21 s on 4 vCPUs (Intel Xeon).", "r²SCAN single point with band energies, 2 runs (14 atoms, 4×4×4 k-mesh, bands at 40 k-points): 13 to 18 s each on 16 vCPUs (Intel Xeon).", "Together these used 34 vCPU-minutes."]}}